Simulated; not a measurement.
{"formula": "Y5ScIn6", "space_group": "Immm", "property": "electric field gradients and quadrupole couplings", "method": {"name": "r²SCAN", "program": "dft", "known_error": "In our tests on 74 crystals, 83 quadrupole couplings of various elements lay typically 10% from the measured ones, and within 25% four times in five, though small ones can be far off."}, "notes": ["The gradients are for atoms at rest. Vzz is the tensor's principal value of largest size. A coupling is the size of eQVzz/h, for the isotope's tabulated quadrupole moment Q (Stone, IAEA, INDC(NDS)-0833, 2021). A site's number counts its element's sites in the structure's order.", "Spin–orbit coupling is left out, which can move the gradients at and beside In. In our tests it moved some heavy elements' by next to nothing, and Bi's in Bi₂Se₃ by over half."], "caution": "Some of these results are doubtful; see the notes after them.", "structure": {"cell": {"a": 5.286, "b": 7.382, "c": 15.844}, "sites": [["Y", "2a", 0, 0, 0], ["Y", "4i", 0, 0, 0.3282], ["Y", "4j", 0.5, 0, 0.1643], ["Sc", "2d", 0.5, 0, 0.5], ["In", "4h", 0, 0.234, 0.5], ["In", "8l", 0, 0.2582, 0.1624]], "relaxed_in": "r²SCAN", "starting_structure": "a calculated one from the Alexandria database"}, "values": {"sites": {"Y1": {"Vzz_1e21_V_per_m2": 1.51, "asymmetry": 0.06}, "Y2": {"Vzz_1e21_V_per_m2": -0.56, "asymmetry": 0.45}, "Y3": {"Vzz_1e21_V_per_m2": 0.39, "asymmetry": 0.58}, "Sc": {"Vzz_1e21_V_per_m2": -0.29, "asymmetry": 1.0, "isotope": "45Sc", "quadrupole_coupling_size_MHz": 1.52, "highest_NQR_line_MHz": 0.292}, "In1": {"Vzz_1e21_V_per_m2": 0.85, "asymmetry": 0.1, "Vzz_axis": "along a", "isotope": "115In", "quadrupole_coupling_size_MHz": 15.8, "highest_NQR_line_MHz": 2.64}, "In2": {"Vzz_1e21_V_per_m2": -0.43, "asymmetry": 0.9, "Vzz_axis": "along a", "isotope": "115In", "quadrupole_coupling_size_MHz": 8.01, "highest_NQR_line_MHz": 1.24}}}, "ground_state": {"method": "r²SCAN", "program": "dft", "energy_above_hull_meV_per_atom": 29, "magnetic_order": "none"}, "notes_on_the_results": {"notes": ["At In1, a coarser mesh of k-points changes the gradient by 15%.", "At In2, a coarser mesh of k-points changes the gradient by 18%.", "By Löwdin's projections, In1's p orbital along the axis of Vzz holds 0.79 electrons, and the two across it 0.79 each on average; In2's p orbital along the axis of Vzz holds 0.79 electrons, and the two across it 0.79 each on average. These counts move charge from anions to cations, so they compare only between sites with like neighbours, and to about 0.03 electron. In our tests an imbalance of under 0.2 electron followed the gradient poorly.", "At Y1, Y2, Y3 and Sc, a coarser mesh of k-points may change the gradient by up to a quarter, or by 0.04 × 10²¹ V/m² where it is small.", "Where the asymmetry is near 1, Vzz's sign and axis say little."]}, "run_times": {"this_property": ["r²SCAN single point with electric field gradients, 2 runs (12 atoms): 11 s (320 k-points) and 15 s (576 k-points) on 16 vCPUs (AMD EPYC).", "r²SCAN single point (12 atoms, 320 k-points): 16 s on 16 vCPUs (AMD EPYC).", "Together these used 11 vCPU-minutes."]}}